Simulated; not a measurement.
{"formula": "CsAlF4", "space_group": "I4/mcm", "property": "Bader charges", "method": {"name": "r²SCAN, with Bader's analysis of the density", "program": "our DFT code", "known_error": "In our tests on over 100 crystals, our DFT code's and VASP's mean charges of an element differed by 0.01 e in the median, and by about 0.3 e at most, in perchlorates, where our DFT code's match a calculation with all the electrons."}, "notes": ["A Bader charge is not an oxidation state: in a salt it's usually smaller, and in an alloy it also counts how the atoms share the space.", "Our own script averages the atoms' charges, and gives any maximum of the density on a bond between two like atoms of a non-metal or metalloid to those atoms.", "The remaining notes are on the crystal's structure and ground state.", "A measured crystal that otherwise matches it is reported with a distortion to a lower symmetry, which the calculated one lacks.", "A real form can lie above another if it is made at high pressure or temperature. DFT can also misrank two forms, as r²SCAN puts rutile above anatase, and hcp Co above bcc.", "The gap of a halide in r²SCAN is typically 25 to 35% too narrow, by our tests."], "values": {"mean_charges_e": {"Cs": 0.93, "Al": 2.64, "F": -0.89}, "mean_basin_volumes_Å3": {"Cs": 32.8, "Al": 3.1, "F": 14.4}}, "structure": {"cell": {"a": 11.817, "c": 13.372}, "sites": [["Cs", "4a", 0, 0, 0.25], ["Cs", "16l", 0.1601, 0.6601, 0.1831], ["Al", "4d", 0, 0.5, 0], ["Al", "16k", 0.0756, 0.2083, 0], ["F", "8g", 0, 0.5, 0.1311], ["F", "8h", 0.2839, 0.7839, 0], ["F", "16k", 0.0005, 0.6548, 0], ["F", "16k", 0.0681, 0.8572, 0], ["F", "32m", 0.0773, 0.2098, 0.1314]], "relaxed_in": "r²SCAN", "starting_structure": "a measured one from the Crystallography Open Database"}, "ground_state": {"method": "r²SCAN", "program": "our DFT code", "energy_above_hull_meV_per_atom": 8, "magnetic_order": "none"}, "notes_on_the_results": {"notes": ["The remaining notes are on the crystal's structure and ground state.", "The crystal's relaxation began in space group I-4c2 with 60 atoms in the primitive cell, and ended within 0.03 Å of the higher symmetry of space group I4/mcm.", "The crystal lies 8 meV per atom above another structure of this formula, a measured one (COD 7221224) in space group P-62m."]}, "run_times": {"this_property": ["Our DFT code, r²SCAN single point with Bader charges (60 atoms, 75 k-points): 67 s on 16 vCPUs (Intel Xeon)."]}}